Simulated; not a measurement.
{"formula": "KC2O2N5", "space_group": "P-1", "property": "Bader charges", "method": {"name": "r²SCAN, with Bader's analysis of the density", "program": "our DFT code", "known_error": "In our tests on over 100 crystals, our DFT code's and VASP's mean charges of an element differed by 0.01 e in the median, and by about 0.3 e at most, in perchlorates, where our DFT code's match a calculation with all the electrons."}, "notes": ["Sites are numbered by element in the order of the structure's list, and are given only where an element's atoms differ by 0.05 e or more.", "A Bader charge is not an oxidation state: in a salt it's usually smaller, and in an alloy it also counts how the atoms share the space.", "Our own script averages the atoms' charges, and gives any maximum of the density on a bond between two like atoms of a non-metal or metalloid to those atoms.", "The remaining notes are on the crystal's structure and ground state.", "The gap in r²SCAN is typically 20 to 30% too narrow, by our tests."], "values": {"mean_charges_e": {"K": 0.89, "C": 0.8, "O": -0.54, "N": -0.28}, "charges_of_unlike_sites_e": {"C1": 1.04, "C2": 1.0, "C3": 0.51, "C4": 0.65, "O1": -0.68, "O2": -0.35, "O3": -0.64, "O4": -0.5, "N1": -0.68, "N2": -0.2, "N3": -0.15, "N4": -0.68, "N5": -0.13, "N6": -0.16, "N7": -0.14, "N8": -0.18, "N9": -0.51, "N10": 0.0}, "mean_basin_volumes_Å3": {"K": 20.7, "C": 7.6, "O": 15.6, "N": 12.1}}, "structure": {"cell": {"a": 7.216, "b": 7.275, "c": 11.569, "alpha": 89.17, "beta": 73.1, "gamma": 64.59}, "sites": [["K", "2i", 0.0435, 0.4443, 0.1857], ["K", "2i", 0.348, 0.3284, 0.4481], ["C", "2i", 0.1064, 0.9255, 0.2928], ["C", "2i", 0.2996, 0.9335, 0.9945], ["C", "2i", 0.312, 0.804, 0.2023], ["C", "2i", 0.397, 0.7967, 0.0732], ["O", "2i", 0.0353, 0.652, 0.3791], ["O", "2i", 0.3553, 0.4517, 0.8746], ["O", "2i", 0.4448, 0.2359, 0.2005], ["O", "2i", 0.5061, 0.4008, 0.6687], ["N", "2i", 0.0056, 0.8708, 0.684], ["N", "2i", 0.0076, 0.1579, 0.6288], ["N", "2i", 0.0956, 0.1906, 0.9276], ["N", "2i", 0.12, 0.1104, 0.029], ["N", "2i", 0.1844, 0.8328, 0.5929], ["N", "2i", 0.1893, 1.0039, 0.5578], ["N", "2i", 0.2523, 0.0726, 0.8306], ["N", "2i", 0.3838, 0.909, 0.8706], ["N", "2i", 0.4073, 0.3553, 0.9697], ["N", "2i", 0.4684, 0.6554, 0.2351]], "relaxed_in": "r²SCAN", "starting_structure": "a measured one from the Crystallography Open Database"}, "ground_state": {"method": "r²SCAN", "program": "our DFT code", "energy_above_hull_meV_per_atom": 669, "magnetic_order": "none"}, "run_times": {"this_property": ["Our DFT code, r²SCAN single point with Bader charges (40 atoms, 75 k-points): 32 s on 16 vCPUs (AMD EPYC)."]}}